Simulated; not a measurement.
{"formula": "TlGeVI6", "space_group": "P312", "property": "magnetocrystalline anisotropy and orbital moments", "method": {"name": "r²SCAN with spin–orbit coupling, in the projected form, by second variation", "program": "dft", "known_error": "On insulators with first-row d³ or high-spin d⁵ ions in our tests, it missed the measured anisotropy by up to 0.35 meV per magnetic atom. On eight of those in the DFT code, second variation missed by up to 0.13 meV, which was half of that crystal's measured value, and gave the wrong sign for one with a tiny anisotropy. r²SCAN has no unique form for spins that can tilt. On 60 random magnets with small cells, in the DFT code but with older PAW data and coarser k-meshes, the spin–orbit part in its multicollinear form, which we trust less, differed from the projected form's by a median of 21%, and had the other sign for 6. In the projected form, second variation came within 10% of self-consistent runs for 56 of the 58 of those that had both."}, "notes": ["With so heavy an element, second variation can be a third off a self-consistent result.", "None of the insulators with first-row d³ or high-spin d⁵ ions that we set against measurement had a measured anisotropy over 0.3 meV per magnetic atom. Where the calculated one was larger, PBE and r²SCAN have differed by as much as a factor of two or three.", "The anisotropy is for 0 K, and includes the dipolar energy. We haven't tested the orbital moments against measurements.", "The remaining notes are on the crystal's structure and ground state.", "In our tests on five chlorides and bromides, the gap in r²SCAN with a U was up to 1.5 eV too narrow.", "r²SCAN+U+rVV10 can choose the wrong magnetic order, or give one to a crystal that really has none."], "caution": "The crystal's structure or ground state is in some doubt; see the notes after the results.", "values": {"anisotropy_constant_MJ_per_m3": 1.23, "anisotropy_energy_meV_per_magnetic_atom": 2.6, "easy_axis": "c", "direction_is_clear_of_the_known_error": true, "orbital_moments_μB": {"spins along c": {"V": -0.064, "I": 0.019}, "spins along b": {"V": -0.059, "I": 0.018}}}, "structure": {"cell": {"a": 7.356, "c": 7.347}, "sites": [["Tl", "1a", 0, 0, 0], ["Ge", "1d", "1/3", "2/3", 0.5], ["V", "1f", "2/3", "1/3", 0.5], ["I", "6l", 0.3699, 0.0074, 0.278]], "relaxed_in": "r²SCAN+U+rVV10 (U = 1 eV on V)", "starting_structure": "a calculated one from the Alexandria database"}, "ground_state": {"method": "r²SCAN+U+rVV10", "program": "dft", "energy_above_hull_meV_per_atom": 74, "magnetic_order": "antiferromagnetic"}, "notes_on_the_results": {"notes": ["In the calculated order, spins are opposed in 1/4 of the V–V pairs at 7.35 Å and in all at 10.40 Å. The real crystal's pattern can be another.", "Spin–orbit coupling is added to the collinear state by second variation. In r²SCAN the spin moments within atomic spheres are Ge ±0.07, V ±2.33, I ±0.05 μB. This calculation leaves out the U, so its moments and gap differ from the ground state's. Without spin–orbit coupling, and on a rough k-mesh, the gap is about 0.3 eV.", "The easiest direction is c. Spins along b cost 2.64 meV per magnetic atom more, and along [210], the hardest, 2.64. The barrier between the first two is K = 1.23 MJ/m³, to within about 0.04 from the k-points and their smearing. The order has less symmetry than the crystal, and these directions are for one of its domains.", "In meV per magnetic atom, the energy along b less that along c is made of +2.64 from spin–orbit coupling in second variation and −0.01 from the dipolar fields between the atoms (without a sample's shape). Half the change in each element's spin–orbit energy is Tl −0.30, Ge +0.01, V +0.14, I +2.52. That splits what two elements cause together equally between them, and would add up to the first part if second order were exact.", "Orbital moments are means over a site's atoms, projected on orthogonalised (Löwdin) atomic orbitals, in second variation, and positive where parallel to the atom's spin.", "The dipolar part is summed over the spin density of the run without spin–orbit coupling. It leaves out each atom's field on itself, taking an atom to be all the points that lie nearest to it.", "In its projected form, r²SCAN sees the spin density only along the direction that is being tested, so a tilt of the spins away from that direction has no exchange field.", "The finest k-mesh has 240 points, with a smearing of 0.05 eV. The directions are compared by their free energies at that smearing. The PAW data and the cutoff, of 429 eV, are the defaults of the DFT code.", "The remaining notes are on the crystal's structure and ground state.", "The ground state's band edges weren't searched for again with spin–orbit coupling, so its gap with that may be too wide."]}, "run_times": {"this_property": ["r²SCAN single point (18 atoms, 30 k-points, spin-polarised): 27 s on 8 vCPUs (Intel Xeon).", "NumPy and SciPy, dipolar sum over the spin density: 8 s on 8 vCPUs (Intel Xeon).", "r²SCAN single point with force-theorem magnetic anisotropy, continued from the converged state, 2 runs (18 atoms, 30 k-points, spin-polarised): 93 s and 5.3 min (240-point k-mesh for the non-self-consistent bands) on 8 vCPUs (Intel Xeon).", "Together these used 60 vCPU-minutes."]}}